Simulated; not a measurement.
{"formula": "Ag5Au6Ga", "space_group": "Immm", "property": "orbital make-up of the electronic states", "method": {"name": "r²SCAN, with Löwdin's projections of the states", "program": "our DFT code", "known_error": "In our tests on 61 crystals, our DFT code and VASP agreed within 0.05 eV on a centre and 1 point on a share nine times in ten, but another choice of orbitals often changes a share by 10 to 60% of itself, and typically moves a centre by 0.1 eV, or by 0.3 for an early metal's d and 0.7 for a metal's p."}, "notes": ["Our DFT code projects the states on free atoms' orbitals, made orthogonal by Löwdin's method, and our own script averages over energy, so counts and shares are approximate.", "A shell's centre is the mean energy of the middle 80% of its filled states, over all its element's atoms, and its marks are the means around their 10% and 90% points. Its count includes its share of the bonds, so a formally empty shell has one too.", "Energies are from the Fermi level, and states are counted down to −12 eV, or −17 for Ga 4s and Ga 4p. A shell may have gaps between its marks, so its centre is a mean and needn't be a level. Weight in a distant band can pull a mark far out, and the centre too.", "Densities of states are of both spins, and are converged to about 5%, except beside narrow peaks and in dips. Those at the Fermi level are averaged over about 0.1 eV, so beside a steep edge they take in its tail.", "These states are calculated without spin–orbit coupling, which would split Au 5d."], "caution": "Some of these results are doubtful; see the notes after them.", "values": {"filled_shells": {"Ag 4d": {"electrons_per_atom": 9.9, "centre_eV": -4.67, "lower_mark_eV": -6.3, "upper_mark_eV": -3.0}, "Au 5d": {"electrons_per_atom": 9.7, "centre_eV": -4.51, "lower_mark_eV": -6.3, "upper_mark_eV": -2.8}, "Ga 4s": {"electrons_per_atom": 1.5, "centre_eV": -6.68, "lower_mark_eV": -9.5, "upper_mark_eV": -1.1}, "Ga 4p": {"electrons_per_atom": 2.5, "centre_eV": -4.21, "lower_mark_eV": -7.3, "upper_mark_eV": -0.5}}, "states_at_the_fermi_level_per_eV_per_atom": 0.28, "mean_states_per_eV_per_atom_in_ranges_from_the_fermi_level": {"−1.5 to 0 eV": 0.26, "−0.3 to 0 eV": 0.28, "0 to 0.3 eV": 0.28, "0 to 1.5 eV": 0.26}, "shares_at_the_fermi_level_percent": {"Au 5d": 16, "Ga 4p": 15, "Ag 4d": 7, "Ga 4s": 4, "the rest": 58}, "states_at_the_fermi_level_per_eV_per_atom_of_its_element": {"Ag 4d": 0.047, "Au 5d": 0.088, "Ga 4s": 0.14, "Ga 4p": 0.51}}, "structure": {"cell": {"a": 4.21, "b": 7.866, "c": 12.511}, "sites": [["Ag", "2a", 0, 0, 0], ["Ag", "4i", 0, 0, 0.3196], ["Ag", "4j", 0.5, 0, 0.1588], ["Au", "4h", 0, 0.2285, 0.5], ["Au", "8l", 0, 0.2596, 0.1624], ["Ga", "2d", 0.5, 0, 0.5]], "relaxed_in": "r²SCAN", "starting_structure": "a calculated one from the Alexandria database"}, "ground_state": {"method": "r²SCAN", "program": "our DFT code", "energy_above_hull_meV_per_atom": 24, "magnetic_order": "none"}, "notes_on_the_results": {"notes": ["Within 1.5 eV of the Fermi level the density of states, per eV and atom and averaged over about 0.1 eV, is highest (0.28) at +0.10 eV. Within 1.5 eV of the Fermi level it is lowest (0.24) at −0.95 eV.", "The rest of the states lies in shells that aren't named, such as most elements' outer s, or in no orbital, as between the atoms. At the Fermi level it is so large that the named shells are a poor description. Most metals' empty p shells aren't projected on, so their neighbours' counts and shares take in part of that weight."]}, "run_times": {"this_property": ["Our DFT code, r²SCAN single point with density of states (12 atoms, 10×10×10 k-mesh, 18×18×18 k-mesh for the density of states): 73 s on 16 vCPUs (AMD EPYC)."]}}